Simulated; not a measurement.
{"formula": "PrVO3", "space_group": "P2_1/c", "property": "refractive index and optical absorption", "method": {"name": "r²SCAN+U by independent particles, moved to HSE06's gap, without excitons, local fields, phonons or spin–orbit coupling", "program": "our DFT code", "known_error": "We have no test on magnets or with 4f electrons held in the core, and in our tests on 54 other crystals with direct gaps over 1.2 eV, it missed the refractive index measured below the gap by 3% on average."}, "notes": ["The onsets share the error of HSE06's gap. In our tests on seven magnetic oxides of Ti or V, HSE06's gap was 0.9 to 2.2 eV wider than the measured one.", "The remaining notes are on the crystal's structure and ground state.", "Pr is calculated as trivalent, with its 4f electrons held in the core, so their moment and levels are left out. Its PAW file is pslibrary's, regenerated with an added f projector that was set by agreement with VASP.", "Pr's filled 4f level can really lie above the anions' bands, and narrow the gap greatly.", "In our tests on oxides, the gap in r²SCAN with a U missed measured ones by 0.5 eV on average, and was about as often too wide as too narrow.", "r²SCAN+U can choose the wrong magnetic order, or give one to a crystal that really has none.", "With a U, an order of the d orbitals can distort a crystal far more than it really does."], "caution": "Some of these results are doubtful; see the notes after them.", "structure": {"cell": {"a": 5.49, "b": 5.575, "c": 9.539, "beta": 124.44}, "sites": [["Pr", "4e", 0.238, 0.0445, 0.7487], ["V", "2a", 0, 0, 0], ["V", "2d", 0.5, 0, 0.5], ["O", "4e", 0.1603, 0.2155, 0.455], ["O", "4e", 0.2483, 0.7122, 0.4587], ["O", "4e", 0.336, 0.0194, 0.2543]], "relaxed_in": "r²SCAN+U (U = 1 eV on V)", "starting_structure": "a calculated one from the Materials Project"}, "values": {"refractive_index_at_long_wavelengths": 2.21, "electronic_permittivity": 4.9, "refractive_index_at_589_nm": 2.32, "refractive_index_at_589_nm_by_polarisation": {"nearly perpendicular to the ab plane": 2.23, "at 9° from a": 2.35, "along b": 2.37}, "birefringence_at_long_wavelengths": 0.093, "birefringence_at_589_nm": 0.135, "abbe_number": 11, "onset_of_direct_absorption_at_1_per_μm_eV": 2.9, "onset_above_band_gap_eV": 0.03, "onset_of_direct_absorption_at_10_per_μm_eV": 2.94, "direct_absorption_at_589_nm_per_μm": 0, "efficiency_of_an_ideal_solar_cell_0.5_μm_thick_by_direct_absorption_percent": 5.4}, "ground_state": {"method": "r²SCAN+U", "program": "our DFT code", "energy_above_hull_meV_per_atom": 0, "magnetic_order_without_4f_moments": "antiferromagnetic"}, "notes_on_the_results": {"notes": ["Every transition is moved up by 1.52 eV, which makes the least direct gap 2.90 eV, as in HSE06. The band gap in HSE06 is 2.87 eV, and without phonons nothing is absorbed between the two.", "The transition across r²SCAN+U's least direct gap is forbidden or nearly so: its Kane energy 2|p|²/m is under 0.01 eV. No transition at that point up to 3.0 eV higher has a mean Kane energy of 1 eV. But absorption is strong just above that gap, so the transition across the least direct gap doesn't describe the edge.", "The polarisations' onsets lie close together: their spread, from where one reaches 1 per μm to where all do, is 0.01 eV.", "Up to 10 eV, the mean ε₂, smoothed, has peaks of 3.6 at 3.2 eV, 1.1 at 4.3 eV and 2.6 at 5.8 eV.", "Sunlight (AM1.5G) offers 2.6 mA/cm² above the band gap of 2.87 eV, of which a film 500 nm thick on a mirror, with no reflection at its front, absorbs 2.3. With only the radiative loss of a perfect absorber with that gap, a film's efficiency would be 5.4%. That is as uncertain as the absorption near the edge.", "The shift exceeds the gap that it corrects, so the strength of the absorption near the edge is uncertain. Where that absorption is strong, the index is uncertain too, even at long wavelengths. In a magnet one shift for all transitions is crude, and those within an ion's own shell, which colour many such crystals, are missing. The 4f electrons of Pr are held in the core, so every transition from or to them is missing, and the real crystal can absorb light below these onsets.", "The remaining notes are on the crystal's structure and ground state.", "The crystal's relaxation began in space group Pnma with 20 atoms in the primitive cell, and didn't keep that symmetry."]}, "run_times": {"this_property": ["Our DFT code, HSE06 single point with band energies (40 atoms, 16 k-points, bands at 6 k-points, spin-polarised): 21 min on 32 vCPUs (AMD EPYC).", "Our DFT code, r²SCAN+U single point with independent-particle optics, 2 runs (40 atoms, 75 k-points, spin-polarised): 2.8 min (1 k-point for the optics, 130 empty bands) and 92 min (189 empty bands) on 16 vCPUs (AMD EPYC).", "Together these used 37 vCPU-hours."]}}